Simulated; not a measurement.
{"formula": "Sr3V(BO3)3", "space_group": "R-3", "property": "band gap and magnetic moments under pressure", "method": {"name": "r²SCAN+U (U = 1 eV on V), from cells of slightly less and more volume with the shape and atoms relaxed, at 0 K", "program": "dft", "known_error": "In our tests of r²SCAN on nine mostly stiff crystals without moments, the gap's dE/d ln V was on average 1.0 eV from the measured one and its dE/dP 7 meV per GPa, though a soft crystal's error per GPa can be many times that, and those tests say nothing of a magnet's slopes."}, "notes": ["The remaining notes are on the crystal's structure and ground state.", "In our tests on oxides, the gap in r²SCAN with a U missed measured ones by 0.5 eV on average, and was about as often too wide as too narrow.", "r²SCAN+U can choose the wrong magnetic order, or give one to a crystal that really has none."], "caution": "Some of these results are doubtful; see the notes after them.", "values": {"gap_slope_with_pressure_meV_per_GPa": -0.4, "gap_slope_with_log_volume_eV": 0.04, "least_direct_gap_slope_with_log_volume_eV": -0.04, "log_moment_slope_with_log_volume": 0.04, "hydrostatic_bulk_modulus_GPa": 97.0}, "structure": {"cell": {"a": 12.002, "c": 9.068}, "sites": [["Sr", "18f", 0.0397, 0.4721, 0.306], ["V", "3a", 0, 0, 0], ["V", "3b", 0, 0, 0.5], ["B", "18f", 0.0551, 0.1875, 0.2319], ["O", "18f", 0.0099, 0.2652, 0.1838], ["O", "18f", 0.0276, 0.8796, 0.1383], ["O", "18f", 0.0486, 0.159, 0.3809]], "relaxed_in": "r²SCAN+U (U = 1 eV on V)", "starting_structure": "a guess, made by putting other elements into another crystal's structure, and relaxing or resizing it with learned potentials"}, "ground_state": {"method": "r²SCAN+U", "program": "dft", "energy_above_hull_meV_per_atom": 0, "band_gap_eV": 1.53, "magnetic_order": "ferromagnetic", "kind_of_order_is_decided_in_this_method": false}, "notes_on_the_results": {"notes": ["With 2% less and more volume (steps of 0.02 in ln V), and the shape and atoms relaxed, in the same magnetic order, the pressure changes by +2.04 and −1.84 GPa, which is a bulk modulus of 97.0 GPa. Each 1% of volume changes a by 0.40% and c by 0.20%.", "The r²SCAN+U gap changes by −1 meV when squeezed and by 0 meV when stretched, so dE/d ln V is 0.04 eV and dE/dP is −0.4 meV per GPa.", "The least direct gap changes by 0 meV when squeezed and by −1 meV when stretched, so its dE/d ln V is −0.04 eV and its dE/dP is 0.4 meV per GPa.", "The integral of the spin density's size, which is 0.13 μB per atom, changes by −0.09% when squeezed and by +0.09% when stretched, so d ln m/d ln V is 0.04. The net moment doesn't change.", "A small strain leads to a lower energy, so the structure may be unstable, and these results are for it with its symmetry kept.", "A slope of under 1 eV in the volume is within the method's error, so even its sign is unsure.", "The remaining notes are on the crystal's structure and ground state.", "The magnetic order is undecided, since the lowest states are too close to rank with confidence."]}, "run_times": {"this_property": ["r²SCAN+U relaxation in a fixed cell, 5 runs (32 atoms, 100 k-points, spin-polarised): from 17 s (1 step) to 55 s (6 steps) on 16 vCPUs (AMD EPYC), summing to 2.9 min.", "r²SCAN+U single point with band energies, 3 runs (32 atoms, 100 k-points, bands at 17 k-points, spin-polarised): 21 to 26 s each on 16 vCPUs (AMD EPYC), summing to 71 s.", "Together these used 65 vCPU-minutes."]}}